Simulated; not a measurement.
{"formula": "HfMoMn4", "space_group": "F-43m", "property": "electric field gradients and quadrupole couplings", "method": {"name": "r²SCAN", "program": "dft", "known_error": "In our tests on 74 crystals, none a known magnet or with a U, 83 quadrupole couplings lay typically 10% from the measured ones, but small ones can be far off, and in four salts with nearly degenerate d orbitals Fe's Mössbauer splittings were mostly 1.6 to 3 times too large."}, "notes": ["The gradients are for atoms at rest. Vzz is the tensor's principal value of largest size. A coupling is the size of eQVzz/h, for the isotope's tabulated quadrupole moment Q (Stone, IAEA, INDC(NDS)-0833, 2021).", "Spin–orbit coupling is left out, which can move the gradients at and beside Hf. In our tests it moved some heavy elements' by next to nothing, and Bi's in Bi₂Se₃ by over half.", "The gradients are those of the magnetic state, whose order, uneven filling of the orbitals or slight distortion can give a site a gradient or an asymmetry that the structure's symmetry forbids. Where it makes a site's atoms differ, the largest is given. An NQR line leaves out the hyperfine field of that order, which would split it.", "The remaining notes are on the crystal's structure and ground state.", "r²SCAN can give a metal moments that are too large, or that the real one lacks, and can choose the wrong order.", "r²SCAN's large moments on Mn made several metals' volumes over 5% too large in our tests."], "caution": "Some of these results are doubtful; see the notes after them.", "structure": {"cell": {"a": 7.093}, "sites": [["Hf", "4a", 0, 0, 0], ["Mo", "4c", 0.25, 0.25, 0.25], ["Mn", "16e", 0.6249, 0.6249, 0.6249]], "relaxed_in": "r²SCAN", "starting_structure": "a calculated one from the Alexandria database"}, "values": {"sites": {"Hf": {"Vzz_1e21_V_per_m2": 4.78, "asymmetry": 0.56, "isotope": "177Hf", "quadrupole_coupling_size_MHz": 390, "highest_NQR_line_MHz": 80.8}, "Mo": {"Vzz_1e21_V_per_m2": -1.27, "asymmetry": 0.83, "isotope": "95Mo", "quadrupole_coupling_size_MHz": 0.675, "highest_NQR_line_MHz": 0.183}, "Mn": {"Vzz_1e21_V_per_m2": 1.59, "asymmetry": 0.79, "Vzz_axis": "at 54° to its shortest bond (to Mn)", "isotope": "55Mn", "quadrupole_coupling_size_MHz": 12.7, "highest_NQR_line_MHz": 3.47}}}, "ground_state": {"method": "r²SCAN", "program": "dft", "energy_above_hull_meV_per_atom": 82, "magnetic_order": "antiferromagnetic"}, "notes_on_the_results": {"notes": ["By Löwdin's projections, Mn's d orbitals hold 5.67 electrons, and dxy + dx²−y² − (dxz + dyz)/2 − dz² is +0.06, with z along the axis of Vzz. These counts move charge from anions to cations, so they compare only between sites with like neighbours, and to about 0.03 electron. A positive imbalance makes Vzz more positive, but uneven p orbitals, which aren't counted, often outweigh it.", "At Hf and Mo, a coarser mesh of k-points may change the gradient by up to a quarter, or by 0.04 × 10²¹ V/m² where it is small.", "Where the asymmetry is near 1, Vzz's sign and axis say little.", "The remaining notes are on the crystal's structure and ground state.", "In its magnetic order, a distortion strains the crystal by up to 1.0% and shifts atoms by up to 0.05 Å, which is averaged out in the structure that is given."]}, "run_times": {"this_property": ["r²SCAN single point with electric field gradients, 2 runs (12 atoms, spin-polarised): 39 s (500 k-points) and 61 s (972 k-points) on 16 vCPUs (AMD EPYC).", "r²SCAN single point (12 atoms, 500 k-points, spin-polarised): 50 s on 16 vCPUs (AMD EPYC).", "Together these used 40 vCPU-minutes."]}}